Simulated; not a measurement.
{"formula": "Mg3CdTe4", "space_group": "P-43m", "property": "a dopant's or impurity's charge states, levels and formation energy", "of": {"defect": "interstitial Pd"}, "series": ["Guests between the atoms in Mg3CdTe4 (P-43m)", "Pd between the atoms in different crystals"], "results": {"r²SCAN+rVV10": {"method": {"name": "r²SCAN+rVV10 supercell at one k-point, searched from several starting structures in PBEsol, corrected for its size, and set against HSE06's band edges, with the energies of the states that are stable or nearly so from a larger supercell of 96 atoms", "program": "VASP 6.6.1 for the supercells and the alignment of the band edges, and our DFT code for the host's permittivities, gap in HSE06 and competing phases, with our own scripts for the search, the relaxations and the size correction", "known_error": "As it's run here, against 10 measured levels of interstitials (all in Si or Ge), this method was 0.08 eV off on average, or 7% of the gap (18% at worst), where guessing mid-gap is 27% off. Any that it didn't find in the gap (2) count as at its edge. That passed our mark. As it's run here, against 33 measured levels of 4d and 5d metals on a site (21 in Si or Ge), this method was 0.18 eV off on average, or 14% of the gap (35% at worst), and mostly too high, where guessing mid-gap is 26% off. Any that it didn't find in the gap (5) count as at its edge. That passed our mark. The tests of the method as it's run here weren't blind: the calculation, and our rules for which values count, were refined after results on those cases had been seen, though nothing was fitted to them. Formation energies were checked only for 8 interstitial 3d metals in Si, and were 0.43 eV (16%) from measured ones on average, and mostly too low.", "formation_energies": "They are VASP's, all lowered by 0.02 eV, which is our DFT code's difference from it on single points at a charge of 0, each with its own elements. That is because VASP's PAW files here are lighter."}, "values": {"host_band_gap_in_HSE06_eV": 2.75, "stable_charges": [1, 0], "transition_levels": [{"charges": "+1/0", "above_valence_band_eV": 0.57, "below_conduction_band_eV": 2.18}], "formation_energy_with_fermi_level_at_valence_band_top_eV": {"+3": 1.07, "+2": 0.56, "+1": 0.5, "0": 1.07, "-1": 4.0, "-2": 6.92}, "formation_energy_with_fermi_level_in_mid_gap_eV": 1.07, "growth_for_these_energies": {"favours_the_defect": "most", "chemical_potentials_from_elements_at_0_K_eV": {"Pd": -0.35}, "in_equilibrium_with": ["solid Pd₃Te₂ from OQMD", "solid PdCd from the Materials Project", "solid CdTe from the Materials Project"]}, "unpaired_electrons": {"+1": 1, "0": 0}, "capture_of_a_carrier": {"charge_before": 1, "captures": "electron", "zero_phonon_line_eV": 2.18, "relaxation_energy_eV": 0.24, "mean_phonon_energy_meV": 25, "huang_rhys_factor": 9.8, "classical_barrier_to_nonradiative_capture_eV": 3.89, "emission_peak_if_radiative_eV": 1.94, "emission_width_at_300_K_eV": 0.27}}, "bader_charges": {"method": "Bader's partition of r²SCAN+rVV10's density in our DFT code, on VASP's structures and spins, in units of e. They are usually much smaller than formal charges.", "by_the_cell's_charge": {"+1": {"guest": -0.37, "nearest_neighbours": [{"element": "Mg", "count": 3, "mean_charge": 1.61, "in_the_perfect_crystal": 1.6}, {"element": "Te", "count": 3, "mean_charge": -1.13, "in_the_perfect_crystal": -1.36}]}, "0": {"guest": -0.59, "nearest_neighbours": [{"element": "Mg", "count": 3, "mean_charge": 1.61, "in_the_perfect_crystal": 1.6}, {"element": "Te", "count": 4, "mean_charge": -1.26, "in_the_perfect_crystal": -1.36}]}}}, "second_code": {"method": "Our DFT code repeated the stable states in r²SCAN+rVV10 as single points on VASP's structures and spins, with its own PAW files and its own energies of the elements. It then searched each for a lower electronic state, with the spin free and the atoms held. The structures, the band edges, any change in a larger supercell and any hydrogen-like estimate are taken from the first calculation, so those aren't checked.", "levels_above_valence_band": {"(+1/0)": {"VASP_eV": 0.57, "dft_eV": 0.57, "difference_as_percent_of_the_gap": 0.0}}, "formation_energy_from_the_elements_in_mid_gap": {"VASP_eV": 0.74, "dft_eV": 0.72, "difference_as_percent": -3.2}, "search_by_charge": {"+1": "It found no state more than 0.05 eV lower.", "0": "It found no state more than 0.05 eV lower."}}, "g0w0": {"method": "Our DFT code ran G₀W₀ from r²SCAN, without spin–orbit coupling, on the host's own cell, with a k-mesh of 3×3×3, and on the defect's closed shells, with the supercell's 48 sites and one k-point. A closed shell's quasiparticle gives the level with the atoms held, and our own code corrects that for the cell's size, taking its charge as a point. VASP's energy of the relaxation that follows is added where an electron leaves, and subtracted where one arrives. A level that takes several electrons at once is the mean of its steps. These levels weren't converged in the cell's size or checked against measurements, and a d or f level can depend strongly on the functional from which G₀W₀ starts.", "host's_gap_eV": 3.29, "levels": {"(+1/0)": {"r²SCAN+rVV10's_level_as_percent_of_HSE06's_gap": 21, "G₀W₀'s_level_above_its_valence_band_eV": 0.81, "as_percent_of_its_gap": 25, "steps": [{"from_charge": 0, "to_charge": 1, "G₀W₀'s_level_with_the_atoms_held_eV": 0.55, "r²SCAN+rVV10's_relaxation_energy_eV": 0.23, "change_in_a_larger_supercell_eV": 0.02}]}}}}, "HSE06": {"method": {"name": "HSE06 supercell at one k-point, with the atoms relaxed from where r²SCAN+rVV10 left them after a search in PBEsol, and corrected for its size, with r²SCAN+rVV10's changes of energy in a larger supercell of 96 atoms", "program": "Our DFT code, after the semilocal runs in VASP 6.6.1, with our own scripts for the search, the relaxations and the size correction", "known_error": "As it's run here, against 9 measured levels of interstitials (all in Si or Ge), this method was 0.13 eV off on average, or 12% of the gap (28% at worst), where guessing mid-gap is 26% off. Any that it didn't find in the gap (2) count as at its edge. That missed our pass mark, since it lacked over a fifth of the levels. It gave no value for 1 more. As it's run here, against 33 measured levels of 4d and 5d metals on a site (21 in Si or Ge), this method was 0.12 eV off on average, or 10% of the gap (32% at worst), and mostly too high, where guessing mid-gap is 26% off. Any that it didn't find in the gap (6) count as at its edge. That passed our mark. The tests of the method as it's run here weren't blind: the calculation, and our rules for which values count, were refined after results on those cases had been seen, though nothing was fitted to them."}, "values": {"host_band_gap_eV": 2.75, "stable_charges": [1, 0], "transition_levels": [{"charges": "+1/0", "above_valence_band_eV": 0.47, "below_conduction_band_eV": 2.28}], "capture_of_a_carrier": {"charge_before": 1, "captures": "electron", "zero_phonon_line_eV": 2.28, "relaxation_energy_eV": 0.28, "mean_phonon_energy_meV": 24, "huang_rhys_factor": 11.5, "classical_barrier_to_nonradiative_capture_eV": 3.59, "emission_peak_if_radiative_eV": 2.0, "emission_width_at_300_K_eV": 0.29}}}, "DD-RSH-CAM": {"method": {"name": "DD-RSH-CAM supercell at one k-point, with the atoms relaxed from where r²SCAN+rVV10 left them after a search in PBEsol, and also from where the other hybrid did, and corrected for its size, with r²SCAN+rVV10's changes of energy in a larger supercell of 96 atoms", "program": "Our DFT code, after the semilocal runs in VASP 6.6.1, with our own scripts for the search, the relaxations and the size correction", "known_error": "As it's run here, against 9 measured levels of interstitials (all in Si or Ge), this method was 0.23 eV off on average, or 20% of the gap (54% at worst), and mostly too high, where guessing mid-gap is 26% off. Any that it didn't find in the gap (2) count as at its edge. That missed our pass mark, since it lacked over a fifth of the levels. It gave no value for 1 more. As it's run here, against 31 measured levels of 4d and 5d metals on a site (21 in Si or Ge), this method was 0.17 eV off on average, or 13% of the gap (32% at worst), and mostly too high, where guessing mid-gap is 25% off. Any that it didn't find in the gap (6) count as at its edge. That passed our mark. It gave no value for 2 more. The tests of the method as it's run here weren't blind: the calculation, and our rules for which values count, were refined after results on those cases had been seen, though nothing was fitted to them."}, "values": {"host_band_gap_eV": 3.35, "stable_charges": [1, 0], "transition_levels": [{"charges": "+1/0", "above_valence_band_eV": 0.83, "below_conduction_band_eV": 2.52}], "capture_of_a_carrier": {"charge_before": 1, "captures": "electron", "zero_phonon_line_eV": 2.52, "relaxation_energy_eV": 0.3, "mean_phonon_energy_meV": 25, "huang_rhys_factor": 11.8, "classical_barrier_to_nonradiative_capture_eV": 4.16, "emission_peak_if_radiative_eV": 2.22, "emission_width_at_300_K_eV": 0.3}}}}, "agreement": "The functionals r²SCAN+rVV10, HSE06 and DD-RSH-CAM agree that this defect can turn positive (a donor level), and that it is stable at a charge of +1 and 0. A level counts here however deep it is, and needn't dope the crystal. The one level that can be compared is (+1/0): r²SCAN+rVV10, HSE06 and DD-RSH-CAM put it 21%, 17% and 25% of the way up their gaps, and differ by 8% of the gap. These results aren't independent: the hybrids start from r²SCAN+rVV10's structures and spins, or from each other's, and try no other charge, and r²SCAN+rVV10 takes HSE06's band edges.", "formation_energy_from_the_elements_in_mid_gap": {"about": "The guest comes from its element at 0 K, and any atom that it replaces returns to its own, so no compound limits their chemical potentials. The Fermi level is in the middle of HSE06's gap, and each method has its own lowest charge there. The elements have r²SCAN's structures and magnetic orders in each method, but for weak moments and moves worth under 0.05 eV, and any change that r²SCAN found in a larger supercell is added in each. Unless it's noted otherwise, the r²SCAN and rev-vdW-DF2 values are VASP's, shifted by our DFT code's difference from it on single points in r²SCAN. The HSE06 value comes from the same code and supercells as its levels, with no dispersion forces. The rev-vdW-DF2 value comes from single points in VASP on r²SCAN's structures and spins, at each charge within 0.5 eV of the lowest in r²SCAN. HSE06's and rev-vdW-DF2's formation energies haven't been checked against measurements. HSE06's value rests on elemental Pd, and a hybrid is poorly suited to a metal with partly filled d bands.", "r²SCAN+rVV10": {"program": "VASP, shifted towards our DFT code", "charge": 0, "energy_eV": 0.72}, "HSE06": {"program": "our DFT code", "charge": 0, "energy_eV": 0.19, "by_charge_with_fermi_level_at_valence_band_top_eV": {"+1": -0.28, "0": 0.19}}, "rev-vdW-DF2": {"program": "VASP, shifted towards our DFT code", "charge": 0, "energy_eV": 0.65}, "agreement": {"on_the_sign": "they agree", "spread_eV": 0.53, "spread_as_percent_of_the_mean_size": 102}}, "explaining_quantities": {"about": "These are for the first supercell, and the charges that came out stable, except those whose energy is only an estimate. Each functional relaxes from the last one's structure, and stops once it's predicted to gain under 8 meV more (16 in r²SCAN, after its first step), so distances may be a few hundredths of an Å off its own minimum, or still the last one's. One k-point can split bonds that should be equal, by as much as 6% for a soft centre in a narrow gap, and so a splitting of that size doesn't show a real distortion. A guest's move off its site may be false too. Orbitals are Kohn–Sham ones at the supercell's one k-point, which misses the band edges, and count from that functional's own valence-band top with no correction for the cell's charge, so they aren't transition levels. The nearest atoms needn't all be bonded.", "host_band_edges_on_r²SCAN+rVV10's_structure_with_the_mean_potentials_aligned": {"r²SCAN+rVV10": {"valence_band_top_eV": 0.0, "conduction_band_bottom_eV": 2.4}, "HSE06": {"valence_band_top_eV": -0.29, "conduction_band_bottom_eV": 2.46}}, "host_static_permittivity_in_r²SCAN_principal_values": [7.9, 7.9, 7.9], "r²SCAN+rVV10": {"moments_and_shares": "within VASP's atomic spheres", "by_charge": {"+1": {"nearest_atoms_Å": {"Te": [2.69, 2.72, 2.72, 3.32], "Mg": [2.88, 2.91, 2.97]}, "largest_move_of_a_host_atom_Å": 0.22, "the_cell's_moment_μB": 1, "moment_on_the_guest_μB": 0.39, "highest_filled_orbital": {"eV": 0.06, "percent_on_the_guest": 45}, "lowest_empty_orbital": {"eV": 0.37, "percent_on_the_guest": 54}}, "0": {"nearest_atoms_Å": {"Te": [2.76, 2.76, 2.77, 3.3], "Mg": [2.84, 2.84, 2.84]}, "largest_move_of_a_host_atom_Å": 0.17, "the_cell's_moment_μB": 0, "highest_filled_orbital": {"eV": 0.5, "percent_on_the_guest": 62}, "lowest_empty_orbital": {"eV": 2.89, "percent_on_the_guest": 17}}}}, "HSE06": {"moments_and_shares": "Hirshfeld's and Voronoi's, in our DFT code", "by_charge": {"+1": {"nearest_atoms_Å": {"Te": [2.67, 2.71, 2.71, 3.33], "Mg": [2.89, 2.92, 3.0]}, "largest_move_of_a_host_atom_Å": 0.22, "the_cell's_moment_μB": 1, "moment_on_the_guest_μB": 0.44, "highest_filled_orbital": {"eV": -0.07, "percent_on_the_guest": 19}, "lowest_empty_orbital": {"eV": 0.9, "percent_on_the_guest": 40}}, "0": {"no_atom_moved_in_this_functional": true, "nearest_atoms_Å": {"Te": [2.76, 2.76, 2.77, 3.3], "Mg": [2.84, 2.84, 2.84]}, "largest_move_of_a_host_atom_Å": 0.17, "the_cell's_moment_μB": 0, "highest_filled_orbital": {"eV": 0.34, "percent_on_the_guest": 35}, "lowest_empty_orbital": {"eV": 3.36, "percent_on_the_guest": 11}}}}, "DD-RSH-CAM": {"moments_and_shares": "Hirshfeld's and Voronoi's, in our DFT code", "by_charge": {"+1": {"nearest_atoms_Å": {"Te": [2.68, 2.71, 2.72, 3.31], "Mg": [2.92, 2.94, 3.01]}, "largest_move_of_a_host_atom_Å": 0.22, "the_cell's_moment_μB": 1, "moment_on_the_guest_μB": 0.62, "highest_filled_orbital": {"eV": -0.22, "percent_on_the_guest": 8}, "lowest_empty_orbital": {"eV": 1.9, "percent_on_the_guest": 52}}, "0": {"no_atom_moved_in_this_functional": true, "nearest_atoms_Å": {"Te": [2.75, 2.76, 2.76, 3.29], "Mg": [2.84, 2.84, 2.84]}, "largest_move_of_a_host_atom_Å": 0.17, "the_cell's_moment_μB": 0, "highest_filled_orbital": {"eV": 0.22, "percent_on_the_guest": 27}, "lowest_empty_orbital": {"eV": 4.02, "percent_on_the_guest": 11}}}}}, "structure": {"host": {"relaxed_in": "r²SCAN+rVV10", "relaxed_by": "our DFT code", "cell": {"a": 6.458}, "sites": [["Mg", "3c", 0, 0.5, 0.5], ["Cd", "1a", 0, 0, 0], ["Te", "4e", 0.2529, 0.2529, 0.2529]], "starting_structure": "an ordered model of a disordered alloy, made by putting other elements into a structure from the Materials Project or the Crystallography Open Database and relaxing it with the learned potential PET-OMat"}, "defect_in_r²SCAN+rVV10": {"supercell_vectors_Å": [[6.458, -6.458, 6.458], [6.458, -6.458, -6.458], [6.458, 12.917, 0.0]], "the_16_nearest_atoms_from_the_guest_by_charge_Å": {"+1": [["Te", -2.03, -1.26, -1.25], ["Te", 1.31, 2.04, -1.24], ["Te", 1.31, -1.25, 2.03], ["Mg", -0.23, 0.31, -2.86], ["Mg", -0.25, -2.88, 0.35], ["Mg", 2.93, 0.33, 0.34], ["Te", -1.89, 1.94, 1.92], ["Mg", -3.61, 0.39, 0.38], ["Mg", -0.33, 0.38, 3.63], ["Mg", -0.31, 3.65, 0.38], ["Te", 1.31, -1.27, -4.5], ["Te", 1.31, -4.51, -1.24], ["Te", 4.56, -1.26, -1.22], ["Cd", 2.95, -2.89, -2.87], ["Te", -1.85, 1.89, -4.51], ["Te", -1.89, -4.48, 1.92]], "0": [["Te", 1.31, -1.32, 2.04], ["Te", 1.32, 2.04, -1.32], ["Te", -2.04, -1.32, -1.32], ["Mg", 2.8, 0.3, 0.31], ["Mg", -0.29, 0.29, -2.81], ["Mg", -0.31, -2.81, 0.3], ["Te", -1.9, 1.91, 1.9], ["Mg", -0.33, 0.32, 3.55], ["Mg", -3.56, 0.31, 0.33], ["Mg", -0.31, 3.56, 0.32], ["Te", 4.52, -1.27, -1.26], ["Te", 1.27, -4.52, -1.25], ["Te", 1.27, -1.27, -4.52], ["Cd", 2.91, -2.91, -2.9], ["Te", 4.51, 1.88, 1.89], ["Te", -1.87, 1.86, -4.53]]}}}, "notes": {"on all the methods": ["Charges from +4 to −2 were calculated, in a supercell of 48 atoms whose images lie 11.2 Å apart. There, at one mean-value k-point, away from Γ, VASP relaxed 154 defect structures with PBEsol, and then, with r²SCAN+rVV10, the best at each charge that the defect held. A relaxation stops, often at its first step in the second functional, once it is predicted to gain under 4 meV more in the first or 8 meV in the second (16 after its first step), and that gain is counted. One that runs out of steps may have up to 50 meV left. The size correction (after Kumagai and Oba) uses a static permittivity of 7.9. Of the structures in PBEsol, 96 began from random places, at charges of +2, +1, 0 and −1, and seven of these came to no usable end. An earlier best structure at each such charge was also relaxed further in PBEsol, towards a tolerance of 0.2 meV. Where PBEsol left other forms near the best there, the lowest few were relaxed in r²SCAN+rVV10 too. Last, 14 in PBEsol began from the best structure of a nearby charge. That stage, with its finds carried to nearby charges, lowered the first supercell's own state by 0.11 eV at −1 and 0.21 eV at −2. Since the first supercell's size can decide between close structures, one more of them, at a charge of 0, was relaxed in r²SCAN+rVV10 in a larger one too. No clearly lower state came of that.", "Only its likeliest places and some random ones were calculated, so a lower one may have been missed.", "A guest that takes a host atom's site, and leaves that atom between the others, can count as this defect too, but the search often misses such forms. The values aren't compared with those of the two as separate defects, which may cost less.", "Only the nearest neighbours are listed, so longer bonds may be left out.", "Every value leaves out spin–orbit coupling, which in r²SCAN+rVV10 narrows the host's gap by 0.26 eV (11%).", "The host was relaxed with its symmetry kept. On a coarser k-mesh that both codes took, VASP's gap with the supercell's PAW files differs from our DFT code's in HSE06 by −0.081 eV (−3.0%), and in DD-RSH-CAM by −0.085 eV (−2.5%). The conduction-band bottom is set by our DFT code's gap, so depths below it from VASP's cells would change by as much against VASP's own.", "DD-RSH-CAM's share of exact exchange comes from the electronic permittivity in r²SCAN, and wasn't made self-consistent. Fitted to the screening in the random-phase approximation on r²SCAN's bands, its inverse range is 1.11 Å⁻¹.", "The search can still miss a lower structure. In 91 settled defects of a random sample, twelve further random starting structures at each charge that they held lowered the least energy at some Fermi level by over 0.1 eV in 11, in r²SCAN's first supercell. The median of those falls was 0.4 eV (17% of the gap), and the largest 1.9 eV. Counting unstable charges too, 27 of 424 states fell by over 0.1 eV. This record's search had one more round than was tested there, and how often that still misses a structure wasn't measured.", "At a charge of −1 and −2, the search's last stage replaced its earlier state, for a gain of under 0.5 eV. That earlier state could still be the lower in a larger supercell or a hybrid.", "To scale any error here, 0.1 eV is 3.6% of this crystal's gap in HSE06. The tests and other runs of ours that the methods' notes cite mostly used earlier builds of the programs."], "on r²SCAN+rVV10": ["Aligned by the mean electrostatic potential, HSE06's valence-band top lies 0.29 eV below r²SCAN+rVV10's, and its conduction-band bottom 0.06 eV above r²SCAN+rVV10's, whose gap is 2.40 eV with the supercell's settings. Unless it is said below, a deep level stays put while those edges move, so its depth changes by that edge's shift.", "With r²SCAN+rVV10, VASP also relaxed the states that are stable or nearly so in a larger supercell, of 96 atoms whose images lie 15.8 Å apart, and corrected them likewise. That changed their energies by −0.03 eV at +2, −0.01 eV at +1, +0.01 eV at 0 and +0.01 eV at −1. The results include those changes, while the structures and the relaxation that follows a capture are the first cell's. Any other charge takes the change of the nearest one that was repeated. Counting from the valence-band top, the first cell alone gave (+1/0) at 0.55 eV.", "No negative state was found to be stable in the gap (though the crossing (0/−1) lies only 0.18 eV inside the conduction band).", "At a charge of +1, with one unpaired electron and 54% of the atoms' spin on one Pd, it has 3 Te at 2.69 to 2.72 Å and 3 Mg at 2.88 to 2.97 Å. At a charge of 0, it has 4 Te at 2.76 to 3.30 Å and 3 Mg at 2.84 Å.", "At a charge of −2 it or the atoms near it can rearrange, but the best such structure that was found misses being stable by 0.34 eV where it comes nearest: it has 3 Mg at 2.59 Å, 1 Cd at 2.62 Å and 3 Te at 2.81 Å, and one Cd atom has moved 1.5 Å towards it.", "These energies put the crystal 1 meV per atom above its competing phases of other formulas, which is within the functional's error, so it is taken as level with them, which narrows the chemical potentials' range or fixes them. From its element at 0 K, whatever else that would form, it costs 0.35 eV less.", "At a charge of +1 the defect can capture an electron from the conduction-band bottom, which frees 2.18 eV. The atoms then move, by 2.5 amu^½ Å in mass-weighted distance, and give 0.24 eV to phonons, so the emission peaks at 1.94 eV. Of that relaxation, 0.09 eV is the correction for the cell's size, mostly for the ions' polarisation beyond it. The motion and its forces are only those within the cell. By the forces that set off that motion, the phonons' mean energy is 25 meV, and so the Huang–Rhys factor is 9.8. That makes the band 0.18 eV wide at half its height in the cold, and 0.27 eV at 300 K. The two states' parabolas cross 3.9 eV up, which is the classical barrier to capture without light. Any error in HSE06's gap passes into these energies. Stiff modes rule the phonons' mean energy, so the Huang–Rhys factor is a lower bound. This isn't the light of a transition within Pd's own d or f shells, which wasn't calculated. In our tests of an earlier version of this method in GaN, emission peaks were 0.15 to 0.9 eV too low, or 4 to 26% of its gap.", "Where Pd has a partly filled d or f shell, its levels are less sure, since r²SCAN misplaces such a shell.", "With the Fermi level at the valence-band top, the formation energy is 1.98 eV at a charge of +4. By these runs that charge is never stable, and in a larger cell the defect may not keep it.", "The size correction reaches 1.9 eV in the first supercell, so the energy at a charge of +3 is less sure. HSE06 often makes so wide a gap too narrow, by a few tenths of an eV or, in the widest, by over 2 eV, so levels may lie further from one edge or both than is given, and one just inside the true gap may be missed. The edges' error also passes into the formation energies of charged states, and of those with a shallow or localised carrier.", "The chemical potentials rest on energies at 0 K in r²SCAN+rVV10, by our DFT code, of the elements, the host and any competing phases, each relaxed within its symmetry and searched for lower magnetic states in small cells. Those phases were picked from lists of known and predicted crystals by earlier calculations and learned potentials' estimates, so one may have been missed. Unmeasured cells that seem to be only the host with a little of the guest weren't counted."], "on HSE06": ["Our DFT code then relaxed the perfect cell and eight of the defect's structures in HSE06, on the same lattice but without dispersion forces. The perfect cell's atoms hardly moved. The valence-band top and the gap of 2.75 eV are HSE06's by our DFT code for the crystal's own cell, whose atoms were relaxed likewise, but on a k-mesh and with its symmetry kept. That hardly changed the gap.", "At each structure's end our DFT code searched for a lower electronic state, with the net spin free. The atoms were held in that search, so it can miss a state that is lower only once they have moved. For the states that count it found none more than 0.03 eV lower.", "With r²SCAN+rVV10, VASP also relaxed the states that are stable or nearly so in a larger supercell, of 96 atoms whose images lie 15.8 Å apart, and corrected them likewise. That changed their energies by −0.03 eV at +2, −0.01 eV at +1, +0.01 eV at 0 and +0.01 eV at −1. HSE06 wasn't run in that cell, and its energies at those charges are given the same changes. Any other charge takes the change of the nearest one that was repeated.", "As the Fermi level rises through the gap, the defect's charge goes from +1 to 0. (+1/0) lies 0.47 eV above the valence-band top and 2.28 eV below the conduction-band bottom. No negative state was found to be stable in the gap (though the crossing (0/−1) lies only 0.29 eV inside the conduction band).", "Counting from the valence-band top, the study from r²SCAN+rVV10's energies, in the same gap, has (+1/0) at 0.57 eV.", "At a charge of +1, with one unpaired electron and 44% of the atoms' spin on one Pd, it has 3 Te at 2.67 to 2.71 Å and 3 Mg at 2.89 to 3.00 Å. At a charge of 0, it has 4 Te at 2.76 to 3.30 Å and 3 Mg at 2.84 Å.", "At a charge of +2 it can rearrange, but the best such structure that was found misses being stable by 0.21 eV where it comes nearest: it has 4 Te at 2.82 to 2.87 Å, 3 Mg at 2.98 to 3.05 Å and 1 Cd at 3.02 Å.", "The defect's own relaxation in HSE06 gained 0.08 eV at +4, 0.05 eV at +3, 0.01 eV at +2, 0.01 eV at +1, 0.00 eV at 0, 0.00 eV at −1 and 0.00 eV at −2.", "At a charge of +1 the defect can capture an electron from the conduction-band bottom, which frees 2.28 eV. The atoms then move, by 2.7 amu^½ Å in mass-weighted distance, and give 0.28 eV to phonons, so the emission peaks at 2.00 eV. Of that relaxation, 0.09 eV is the correction for the cell's size, mostly for the ions' polarisation beyond it. The motion and its forces are only those within the cell. By the forces that set off that motion, the phonons' mean energy is 24 meV, and so the Huang–Rhys factor is 11. That makes the band 0.19 eV wide at half its height in the cold, and 0.29 eV at 300 K. The two states' parabolas cross 3.6 eV up, which is the classical barrier to capture without light. Any error in HSE06's gap passes into these energies. Stiff modes rule the phonons' mean energy, so the Huang–Rhys factor is a lower bound. This isn't the light of a transition within Pd's own d or f shells, which wasn't calculated. This hybrid's light, as it's calculated here, wasn't checked against measurement.", "Where Pd has a partly filled d or f shell, its levels are less sure, since its starting structures and spins come from semilocal functionals, and a hybrid too can misplace such a shell.", "HSE06 often makes so wide a gap too narrow, by a few tenths of an eV or, in the widest, by over 2 eV, so levels may lie further from one edge or both than is given, and one just inside the true gap may be missed."], "on DD-RSH-CAM": ["Our DFT code then relaxed the perfect cell and ten of the defect's structures in DD-RSH-CAM, on the same lattice but without dispersion forces. The perfect cell's atoms moved by up to 0.01 Å, which gained 0.00 eV, and the defect's structures were given the same moves beforehand. The valence-band top and the gap of 3.36 eV are DD-RSH-CAM's by our DFT code for the crystal's own cell, whose atoms were relaxed likewise, but on a k-mesh and with its symmetry kept. That narrowed the gap by 0.01 eV. DD-RSH-CAM's share of exact exchange falls from 100% at short range to 18% at long range, which is the inverse of the crystal's electronic permittivity, and is half way between at 0.4 Å.", "At each structure's end our DFT code searched for a lower electronic state, with the net spin free. The atoms were held in that search, so it can miss a state that is lower only once they have moved. For the states that count it found none more than 0.03 eV lower.", "At a charge of +2 the defect was also relaxed from the structure and spin that it has in HSE06, which gave no clearly lower state that it holds tightly.", "With r²SCAN+rVV10, VASP also relaxed the states that are stable or nearly so in a larger supercell, of 96 atoms whose images lie 15.8 Å apart, and corrected them likewise. That changed their energies by −0.03 eV at +2, −0.01 eV at +1, +0.01 eV at 0 and +0.01 eV at −1. DD-RSH-CAM wasn't run in that cell, and its energies at those charges are given the same changes. Any other charge takes the change of the nearest one that was repeated.", "As the Fermi level rises through the gap, the defect's charge goes from +1 to 0. (+1/0) lies 0.83 eV above the valence-band top and 2.52 eV below the conduction-band bottom. No negative state was found to be stable in the gap (though the crossing (0/−2) lies only 0.03 eV inside the conduction band).", "Counting from the valence-band top, the study from r²SCAN+rVV10's energies, in HSE06's gap of 2.8 eV, has (+1/0) at 0.57 eV. That puts (+1/0) 2.18 eV below HSE06's conduction-band bottom.", "At a charge of +1, with one unpaired electron and 62% of the atoms' spin on one Pd, it has 3 Te at 2.68 to 2.72 Å and 3 Mg at 2.92 to 3.01 Å. At a charge of 0, it has 4 Te at 2.75 to 3.29 Å and 3 Mg at 2.84 Å.", "At a charge of −2 it can rearrange, but the best such structure that was found misses being stable by 0.07 eV where it comes nearest: it has 3 Mg at 2.59 Å, 1 Cd at 2.62 Å and 3 Te at 2.81 Å, and one Cd atom has moved 1.5 Å towards it.", "The defect's own relaxation in DD-RSH-CAM gained 0.10 eV at +4, 0.07 eV at +3, 0.02 eV at +2, 0.02 eV at +1, 0.00 eV at 0, 0.01 eV at −1 and 0.00 eV at −2.", "At a charge of +1 the defect can capture an electron from the conduction-band bottom, which frees 2.52 eV. The atoms then move, by 2.6 amu^½ Å in mass-weighted distance, and give 0.30 eV to phonons, so the emission peaks at 2.22 eV. Of that relaxation, 0.09 eV is the correction for the cell's size, mostly for the ions' polarisation beyond it. The motion and its forces are only those within the cell. By the forces that set off that motion, the phonons' mean energy is 25 meV, and so the Huang–Rhys factor is 12. That makes the band 0.20 eV wide at half its height in the cold, and 0.30 eV at 300 K. The two states' parabolas cross 4.2 eV up, which is the classical barrier to capture without light. Any error in DD-RSH-CAM's gap passes into these energies. Stiff modes rule the phonons' mean energy, so the Huang–Rhys factor is a lower bound. This isn't the light of a transition within Pd's own d or f shells, which wasn't calculated. This hybrid's light, as it's calculated here, wasn't checked against measurement.", "Where Pd has a partly filled d or f shell, its levels are less sure, since its starting structures and spins come from semilocal functionals, and a hybrid too can misplace such a shell."]}, "run_times": ["HSE06 single point, with a search for lower states, in our DFT code (48 atoms): 19 s on one H200.", "HSE06 relaxation, with a search for lower states, in our DFT code (48 atoms): 11 s on one H200.", "HSE06 band edges of the host in our DFT code, 2 runs (8 atoms): 7 to 15 s each on 16 vCPUs (AMD EPYC).", "HSE06 relaxation of the host's own cell in our DFT code (8 atoms): 12 s on 8 vCPUs (Intel Xeon).", "HSE06 relaxation, with a search for lower states, in our DFT code, 8 runs (49 atoms): 376 to 2,275 s each on 8 vCPUs (AMD EPYC, Intel Xeon).", "DD-RSH-CAM single point, with a search for lower states, in our DFT code (48 atoms): 22 s on one H200.", "DD-RSH-CAM relaxation, with a search for lower states, in our DFT code (48 atoms): 21 s on one H200.", "DD-RSH-CAM band edges of the host in our DFT code, 2 runs (8 atoms): 10 to 39 s each on 16 vCPUs (AMD EPYC, Intel Xeon).", "DD-RSH-CAM relaxation of the host's own cell in our DFT code (8 atoms): 51 s on 8 vCPUs (Intel Xeon).", "DD-RSH-CAM relaxation, with a search for lower states, in our DFT code, 10 runs (49 atoms): 714 to 4,459 s each on 8 vCPUs (AMD EPYC, Intel Xeon).", "HSE06 single point, with a search for lower states, in our DFT code (49 atoms): 170 s on 8 vCPUs (Intel Xeon).", "DD-RSH-CAM single point, with a search for lower states, in our DFT code (49 atoms): 228 s on 8 vCPUs (Intel Xeon).", "HSE06 single point of a reference in our DFT code (1 atoms): 12 s on 8 vCPUs (AMD EPYC).", "r²SCAN+rVV10 single point, with a search for lower states, in our DFT code, 3 runs (48 to 49 atoms): 75 to 126 s each on 8 vCPUs (Intel Xeon).", "r²SCAN+rVV10 single point of a reference in our DFT code (1 atoms): 4 s on 8 vCPUs (Intel Xeon).", "G₀W₀ of the host in our DFT code (8 atoms): 9 s on 16 vCPUs (AMD EPYC).", "G₀W₀ of a doped supercell in our DFT code (49 atoms): 730 s on 16 vCPUs (Intel Xeon)."]}